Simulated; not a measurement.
{"what": "The passage of one Hf atom through monolayer 1H-MoS₂ with two neighbouring S vacancies in the upper face.", "series": ["Metals through monolayer 1H-MoS₂ with two neighbouring S vacancies in the upper face (the metal changes)", "Hf through openings in monolayer 1H-MoS₂ (the opening changes)"], "method": "Plane-wave PAW DFT in our DFT code, with a smooth cutoff about 450 eV, Gaussian smearing of 0.01 eV, a dipole correction and a search for lower electronic states at each minimum and top. Structures, and every value that names no other method, are from r²SCAN+rVV10 on Γ alone, at its own lattice constant. The values of HSE06+rVV10, rev-vdW-DF2, RPBE are single points at those structures, and not their own minima or saddles. HSE06's rVV10 has our DFT code's own fitted damping. RPBE has no dispersion. Each value under energies includes the change that r²SCAN+rVV10 gave on a Γ-centred 3×3 k-mesh. The periodic cell is neutral, with one guest, and the sheet free-standing, with no substrate, metal film or field. Energies are static, with no zero-point or thermal terms, and with collinear spin and no spin–orbit coupling.", "search": "The learned potential PET-MAD-S 1.6 proposed the structures: it dropped the atom on up to ten spots of each face (or of one, where they're alike) and put it at 16 random places in the sheet, all within 2.3 Å of the defect's middle, and relaxed 14 ways through, of which 2 had their minima relaxed in DFT. The minima and tops given here were then relaxed in r²SCAN+rVV10, with every atom free and the cell fixed, the tops by a climbing elastic band. The atom was also dropped into the widest channel in r²SCAN+rVV10 itself. The path is the lowest over all those hops, which may be joined through copies by symmetry. Hops that looked far lower than the highest weren't climbed. No path was tried on which the atom stays behind in place of one of the sheet's, so a lower route may exist.", "lab_check": "The barriers are unchecked, as we found no measured one for a metal's passage through a known opening. Against related measurements, mostly on supported sheets or bulk crystals, r²SCAN+rVV10 missed two of our marks. Taking a top under the free atom's energy plus 0.3 eV as passable, it gave 4 of 5 reported outcomes (3 of them inferred with DFT's help), but not the only one that was blocked, Au at bilayer silica. For K on graphene it gave a binding 46% (0.46 eV) stronger, and a height just over 7% lower, than those on graphite, against marks of 25% and 7%. It met our marks on 6 bond lengths in graphene's holes (1.2% off on average; 4 are EXAFS fits of N-doped carbon powders) and on adatoms' sites and magnetism (5 of 6 right, but not Co's site).", "known_errors": "The search can miss a lower path or minimum. A second one, with other random starts and twice the effort, moved 5 of 58 random cases' barriers by over 0.1 eV: one down by 0.4 eV (53%), and four up by 8 to 14%. Another learned potential led DFT to a barrier over 0.1 eV lower in 2 of 27 (by 4 to 5%), and to such a deeper minimum in 1 of 28 (by 7% of its binding). Cells about twice as large moved 10 barriers by 0.05 eV on average (1.5% of their mean, but 45% of the smallest), and their binding energies by up to 7%, though the cases that depend most on the k-mesh weren't among them. In 4 cases VASP, on the same structures, differed by up to 0.02 eV in the barrier (at most 8%) and up to 0.13 eV in the binding energy (29% of that one).", "definitions": "A minimum counts if the guest has pulled none of the sheet's atoms from its place and lies within 3.1 Å of the defect's axis, or else only where no other was found. A landing is the lowest such one that an atom dropped from that side relaxed into, which can lie within the sheet, or at which the proposed paths stopped at over 2.1 Å from the middle on that side, if the way from there has the same top. A barrier is the path's top over that landing, so it leaves out the energy to get away again afterwards. The binding energy is the free atom's and the empty sheet's, less that of the deepest minimum that counts, which needn't lie on the path. A height is over the sheet's middle plane, as that lies about the atom. The solid metal is hcp Hf.", "empty_sheet": {"cell": "Mo27S52", "unstrained_lattice_constant_A": 3.172, "faces_are_alike": false, "widest_straight_channel_radius_to_the_nuclei_A": 1.65, "cell_moment_muB": {"r²SCAN+rVV10": 0.0, "HSE06+rVV10": 0.0, "rev-vdW-DF2": 0.0, "RPBE": 0.0}, "highest_filled_and_lowest_empty_level_from_the_upper_vacuum_eV": {"r²SCAN+rVV10": [-6.02, -4.98], "HSE06+rVV10": [-6.29, -4.82]}, "about": "This is the lowest form that was found from starts near the plain cut. One whose atoms have hopped to other sites could be lower.", "largest_move_as_the_opening_relaxed_A": 0.29}, "free_atom_moment_muB": {"r²SCAN+rVV10": 2.0, "HSE06+rVV10": 2.0, "rev-vdW-DF2": 2.0, "RPBE": 2.0}, "outcome": "On the way from below the atom meets a trap, out of which it has to climb about 2.8 eV in r²SCAN+rVV10, more than the barrier from that side. In r²SCAN+rVV10 the opening holds the atom 4.3 eV more tightly than the perfect sheet does, so getting away costs more than passing.", "energies": {"barrier_from_above_eV": {"r²SCAN+rVV10": 3.95, "HSE06+rVV10": 3.9, "rev-vdW-DF2": 3.87, "RPBE": 4.1}, "barrier_from_below_eV": {"r²SCAN+rVV10": 1.11, "HSE06+rVV10": 0.97, "rev-vdW-DF2": 1.1, "RPBE": 1.44}, "binding_energy_eV": {"r²SCAN+rVV10": 7.1, "HSE06+rVV10": 7.38, "rev-vdW-DF2": 6.64, "RPBE": 5.92}, "top_over_the_free_atom_eV": {"r²SCAN+rVV10": -3.02, "HSE06+rVV10": -3.3, "rev-vdW-DF2": -2.86, "RPBE": -1.8}, "top_over_the_deepest_minimum_eV": {"r²SCAN+rVV10": 4.07, "HSE06+rVV10": 4.08, "rev-vdW-DF2": 3.78, "RPBE": 4.12}, "deepest_minimum_over_the_solid_metal_eV": {"r²SCAN+rVV10": -0.41}, "top_over_the_solid_metal_eV": {"r²SCAN+rVV10": 3.66}, "deepest_minimum_over_an_adatom_on_the_perfect_sheet_eV": {"r²SCAN+rVV10": -4.3, "HSE06+rVV10": -4.75, "rev-vdW-DF2": -4.03, "RPBE": -3.99}, "top_over_an_adatom_on_the_perfect_sheet_eV": {"r²SCAN+rVV10": -0.23, "HSE06+rVV10": -0.67, "rev-vdW-DF2": -0.25, "RPBE": 0.13}}, "agreement": {"barrier_from_above": "The 4 functionals span 0.23 eV (6% of r²SCAN+rVV10's value), and agree on the sign.", "binding_energy": "The 4 functionals span 1.46 eV (21% of r²SCAN+rVV10's value), and agree on the sign.", "top_over_the_free_atom": "The 4 functionals span 1.50 eV (50% of r²SCAN+rVV10's value), and agree on the sign."}, "rates": {"about": "log₁₀ of the passages a second of an atom at the upper landing, by Arrhenius's law with an assumed, and not calculated, attempt frequency of 10¹³ per second. It leaves out getting away on the far side, and the atom's leaving by easier ways.", "at_100_C": {"r²SCAN+rVV10": -40.3, "HSE06+rVV10": -39.7, "rev-vdW-DF2": -39.3, "RPBE": -42.4, "spread_in_decades": 3.1}, "at_400_C": {"r²SCAN+rVV10": -16.6, "HSE06+rVV10": -16.2, "rev-vdW-DF2": -16.0, "RPBE": -17.7, "spread_in_decades": 1.7}}, "landing_from_above": {"height_A": 1.96, "nearest_neighbours_A": {"Mo": [2.67, 2.71, 2.71], "S": [2.74, 2.82, 2.97]}, "guest_hirshfeld_moment_muB": 0.0, "guest_bader_charge_e": 1.37, "largest_move_of_a_sheet_atom_A": 0.2, "cell_moment_muB": {"r²SCAN+rVV10": 0.0, "HSE06+rVV10": 0.0, "rev-vdW-DF2": 0.0, "RPBE": 0.0}, "highest_filled_and_lowest_empty_level_from_the_upper_vacuum_eV": {"r²SCAN+rVV10": [-5.55, -4.59], "HSE06+rVV10": [-5.86, -4.4]}}, "landing_from_below": {"height_A": -2.34, "nearest_neighbours_A": {"S": [2.3, 2.38, 2.42], "Mo": [2.61, 2.91, 3.31]}, "guest_hirshfeld_moment_muB": 0.02, "guest_bader_charge_e": 1.64, "sheet_bonds_opened": ["Mo–S from 2.42 to 3.59 Å"], "largest_move_of_a_sheet_atom_A": 1.18, "cell_moment_muB": {"r²SCAN+rVV10": 0.0, "HSE06+rVV10": 0.0, "rev-vdW-DF2": 0.0, "RPBE": 0.0}, "highest_filled_and_lowest_empty_level_from_the_upper_vacuum_eV": {"r²SCAN+rVV10": [-5.49, -4.98], "HSE06+rVV10": [-5.82, -4.82]}}, "deepest_minimum": {"height_A": 2.05, "nearest_neighbours_A": {"S": [2.44, 2.6, 2.64, 2.88], "Mo": [2.62, 2.75, 3.04]}, "guest_hirshfeld_moment_muB": 0.0, "guest_bader_charge_e": 1.59, "sheet_bonds_opened": ["Mo–S from 2.52 to 4.00 Å"], "sheet_bonds_made": ["Mo–S from 3.68 to 2.50 Å"], "largest_move_of_a_sheet_atom_A": 1.47, "cell_moment_muB": {"r²SCAN+rVV10": 0.0, "HSE06+rVV10": 0.0, "rev-vdW-DF2": 0.0, "RPBE": 0.0}, "highest_filled_and_lowest_empty_level_from_the_upper_vacuum_eV": {"r²SCAN+rVV10": [-5.25, -4.43], "HSE06+rVV10": [-5.63, -4.25]}}, "top_of_the_path": {"height_A": 0.4, "nearest_neighbours_A": {"S": [2.45, 2.65, 2.66, 2.82], "Mo": [2.51, 2.54, 2.84, 2.94]}, "guest_hirshfeld_moment_muB": 0.0, "guest_bader_charge_e": 1.39, "sheet_bonds_opened": ["Mo–S from 2.35 to 4.19 Å", "Mo–S from 2.37 to 2.94 Å"], "sheet_bonds_made": ["Mo–S from 3.99 to 2.55 Å"], "largest_move_of_a_sheet_atom_A": 1.74, "cell_moment_muB": {"r²SCAN+rVV10": 0.0, "HSE06+rVV10": 0.0, "rev-vdW-DF2": 0.0, "RPBE": 0.0}, "highest_filled_and_lowest_empty_level_from_the_upper_vacuum_eV": {"r²SCAN+rVV10": [-5.58, -5.15], "HSE06+rVV10": [-5.84, -5.04]}, "energy_of_bending_the_sheet_alone_eV": 5.34}, "path": {"about": "From above to below, in r²SCAN+rVV10, without the finer mesh. Energies count from the landing from above, and the images' include the smearing's entropy.", "steps": [{"minimum_eV": 0.0, "height_A": 1.96, "nearest_neighbours_A": {"Mo": [2.67, 2.71, 2.71], "S": [2.74, 2.82, 2.97]}}, {"hop": "climbed", "top_eV": 3.95, "images_height_A": [1.96, 1.63, 1.24, 0.72, 0.4, -0.22, -0.77, -0.47, -0.8], "images_eV": [0.0, 1.11, 3.18, 3.51, 3.95, 2.56, 2.12, 1.14, 2.12], "images_cell_moment_muB": [0, 0, 0, 0, 0, 0, 0, 0, 0], "its_dips_relaxed": [{"minimum_eV": 1.12, "height_A": -0.37, "nearest_neighbours_A": {"S": [2.43, 2.43, 2.47, 2.61], "Mo": [2.64, 3.06, 3.09, 3.15, 3.17, 3.27, 3.29]}}]}, {"minimum_eV": 2.12, "height_A": -0.8, "nearest_neighbours_A": {"S": [2.37, 2.37, 2.46, 2.63], "Mo": [2.56, 2.93, 2.95, 3.18, 3.35]}}, {"hop": "climbed", "top_eV": 3.35, "images_height_A": [-0.8, -1.22, -1.72, -2.02, -2.05, -2.17, -2.2], "images_eV": [2.12, 2.45, 2.62, 2.99, 3.35, 3.29, 3.09], "images_cell_moment_muB": [0.0, 0.0, 0.0, 0.0, 0.0, 2.0, 2.0]}, {"minimum_eV": 3.09, "height_A": -2.2, "nearest_neighbours_A": {"S": [2.3, 2.38, 2.51, 2.78], "Mo": [2.64, 2.99, 3.26]}}, {"hop": "climbed", "top_eV": 3.6, "images_height_A": [-2.2, -2.19, -2.25, -2.59, -2.8], "images_eV": [3.09, 3.29, 3.29, 3.63, 3.04], "images_cell_moment_muB": [2.0, 2.0, 2.0, 2.0, 2.0]}, {"minimum_eV": 3.04, "height_A": -2.8, "nearest_neighbours_A": {"S": [2.35, 2.35, 2.35], "Mo": [3.2, 3.2, 3.31]}}, {"hop": "climbed", "top_eV": 3.81, "images_height_A": [-2.8, -3.18, -3.13, -2.76, -2.67, -2.51, -2.34], "images_eV": [3.04, 3.81, 3.39, 3.56, 3.58, 3.13, 2.82], "images_cell_moment_muB": [2.0, 2.0, 2.0, 2.0, 2.0, 0.0, 0.0], "its_dips_relaxed": [{"minimum_eV": 3.38, "height_A": -3.13, "nearest_neighbours_A": {"S": [2.4, 2.44, 2.45], "Mo": [3.12]}}]}, {"minimum_eV": 2.82, "height_A": -2.34, "nearest_neighbours_A": {"S": [2.3, 2.38, 2.42], "Mo": [2.61, 2.91, 3.31]}}], "crosses_this_far_from_the_axis_A": 1.1, "higher_paths_tops_eV": [4.1]}, "structures": {"about": "Cartesian positions in Å, from r²SCAN+rVV10, of the guest and of 24 of the sheet's atoms about its way.", "cell": [[14.276, 8.242, 0.0], [-14.276, 8.242, 0.0], [0.0, 0.0, 17.0]], "empty": ["Mo 2.29 -0.49 -0.14", "S 3.82 -1.36 1.50", "S 3.97 -1.36 -1.61", "S -3.85 1.38 1.53", "S -3.96 1.39 -1.58", "Mo -0.72 -0.41 -0.17", "S 0.77 -1.40 -1.71", "Mo -2.32 2.27 -0.09", "S -0.82 1.36 -1.71", "S -2.33 4.05 1.52", "S -2.41 4.12 -1.60", "Mo 0.72 2.22 -0.14", "S 2.13 1.23 1.49", "S 2.38 1.37 -1.64", "Mo -0.80 5.00 -0.04", "S 0.73 3.99 1.50", "S 0.81 4.11 -1.61", "Mo -2.32 -3.16 -0.01", "S -0.73 -4.03 1.53", "S -0.78 -4.13 -1.58", "Mo 0.80 -3.15 -0.09", "Mo -3.89 -0.43 -0.01", "S -2.17 -1.25 1.49", "S -2.34 -1.35 -1.62"], "landing_from_above": ["Hf -0.80 1.22 1.71", "Mo 2.29 -0.51 -0.16", "S 3.81 -1.37 1.49", "S 4.00 -1.37 -1.60", "S -3.77 1.38 1.52", "S -4.02 1.33 -1.62", "Mo -0.73 -0.48 -0.36", "S 0.87 -1.42 -1.82", "Mo -2.36 2.32 -0.22", "S -0.81 1.38 -1.85", "S -2.32 4.04 1.47", "S -2.39 4.23 -1.67", "Mo 0.76 2.23 -0.25", "S 2.01 1.17 1.53", "S 2.45 1.32 -1.66", "Mo -0.81 5.05 -0.08", "S 0.68 3.96 1.45", "S 0.80 4.19 -1.65", "Mo -2.31 -3.14 -0.02", "S -0.71 -4.00 1.51", "S -0.79 -4.13 -1.60", "Mo 0.80 -3.14 -0.14", "Mo -3.90 -0.46 -0.02", "S -2.09 -1.20 1.49", "S -2.45 -1.40 -1.69"], "landing_from_below": ["Hf -2.64 0.12 -2.62", "Mo 2.30 -0.54 -0.14", "S 3.79 -1.36 1.56", "S 4.00 -1.38 -1.56", "S -3.83 1.45 1.52", "S -4.16 1.61 -1.57", "Mo -0.98 -0.53 -0.70", "S 0.90 -1.47 -1.79", "Mo -2.34 2.34 -0.18", "S -0.81 1.56 -1.97", "S -2.31 4.02 1.53", "S -2.44 4.23 -1.59", "Mo 0.68 2.23 -0.19", "S 2.10 1.24 1.44", "S 2.38 1.37 -1.63", "Mo -0.80 5.02 -0.02", "S 0.72 3.95 1.49", "S 0.82 4.16 -1.60", "Mo -2.29 -3.21 -0.20", "S -0.74 -3.98 1.46", "S -0.66 -4.30 -1.59", "Mo 0.87 -3.17 -0.12", "Mo -3.93 -0.29 -0.05", "S -2.13 -1.23 1.20", "S -1.99 -2.08 -2.47"], "deepest_minimum": ["Hf -0.98 1.91 1.90", "Mo 2.30 -0.41 -0.15", "S 3.84 -1.28 1.47", "S 3.99 -1.37 -1.61", "S -3.78 1.40 1.51", "S -4.04 1.32 -1.65", "Mo -0.68 -0.31 -0.16", "S 0.81 -1.38 -1.67", "Mo -2.41 2.35 -0.25", "S -0.80 1.41 -1.77", "S -2.35 4.08 1.52", "S -2.37 4.26 -1.66", "Mo 0.78 2.19 -0.20", "S 0.93 0.41 1.62", "S 2.45 1.36 -1.68", "Mo -0.77 5.02 -0.03", "S 0.73 3.89 1.57", "S 0.83 4.15 -1.60", "Mo -2.31 -3.16 0.03", "S -0.71 -4.04 1.56", "S -0.80 -4.14 -1.57", "Mo 0.82 -3.21 -0.10", "Mo -3.91 -0.44 -0.02", "S -2.18 -1.23 1.50", "S -2.35 -1.37 -1.59"], "top_of_the_path": ["Hf -1.28 0.55 0.49", "Mo 2.31 -0.47 -0.02", "S 3.85 -1.41 1.54", "S 3.92 -1.35 -1.57", "S -3.74 1.47 1.51", "S -4.03 1.33 -1.61", "Mo -0.13 -1.68 0.86", "S 0.69 -1.45 -1.37", "Mo -2.48 2.61 -0.28", "S -0.85 1.55 -1.71", "S -2.38 4.24 1.42", "S -2.44 4.39 -1.80", "Mo 0.77 2.41 -0.17", "S 2.15 1.36 1.53", "S 2.36 1.37 -1.60", "Mo -0.81 5.12 -0.14", "S 0.70 4.13 1.45", "S 0.82 4.23 -1.69", "Mo -2.41 -3.26 0.14", "S -0.65 -4.07 1.60", "S -0.90 -4.18 -1.61", "Mo 0.94 -3.51 -0.26", "Mo -4.01 -0.47 0.11", "S -2.41 -1.42 1.85", "S -2.22 -1.29 -1.17"]}, "run_times": ["relaxation with r²SCAN+rVV10 in our DFT code (3 atoms): 6 s on 8 vCPUs (AMD EPYC).", "starting structures, relaxed by the learned potential PET-MAD-S 1.6 (79 atoms): 52 s on 4 vCPUs (AMD EPYC).", "r²SCAN+rVV10 relaxations in our DFT code, with searches for lower electronic states, 39 runs (79 to 80 atoms): 93 to 4,109 s each on 16 vCPUs (AMD EPYC, AMD EPYC 9755, Intel Xeon).", "a search for resting places and paths, by the learned potential PET-MAD-S 1.6 (80 atoms): 1,576 s on 8 vCPUs (Intel Xeon).", "r²SCAN+rVV10 climbing elastic band in our DFT code, with a search for lower electronic states at its top, 9 runs (80 atoms): 1,115 to 5,347 s each on 16 vCPUs (AMD EPYC, Intel Xeon).", "single points in our DFT code, with searches for lower electronic states, by r²SCAN+rVV10, rev-vdW-DF2, RPBE, 6 runs (1 to 80 atoms): 75 to 1,085 s each on 16 vCPUs (AMD EPYC, Intel Xeon).", "HSE06+rVV10 single point in our DFT code, started from r²SCAN+rVV10's, with searches for lower electronic states, 4 runs (80 atoms): 1,164 to 3,951 s each on 16 vCPUs (AMD EPYC, Intel Xeon).", "single points in our DFT code, with searches for lower electronic states, by r²SCAN+rVV10 (79 atoms): 291 s on 16 vCPUs (Intel Xeon).", "HSE06+rVV10 single point in our DFT code, started from r²SCAN+rVV10's, with searches for lower electronic states, 2 runs (1 to 79 atoms): 18 to 31 s each on one H200.", "r²SCAN+rVV10 relaxation of the solid metal in our DFT code (2 atoms): 29 s on 8 vCPUs (AMD EPYC)."]}